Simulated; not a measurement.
{"formula": "(NH4)2NaInF6", "space_group": "Fm-3m", "property": "elastic stiffness", "method": {"name": "r²SCAN, from the stresses under strains of about 1% with the atoms relaxed, at 0 K", "program": "dft", "known_error": "In our tests of r²SCAN on semiconductors and insulators without moments, the bulk modulus was typically 6% from the measured one (167 crystals), and the shear modulus 4%, mostly too high (57)."}, "notes": ["The constants are the independent ones, in Voigt's notation.", "The first three moduli are a polycrystal's, as Hill's means of Reuss's and Voigt's bounds, and they give the sound speeds and the Debye temperature. The hydrostatic bulk modulus is a single crystal's, in the limit of zero pressure. The minimum conductivity is Cahill's estimate of what vibrations alone would carry in the same solid fully disordered, at high temperature, and isn't the crystal's.", "An elastically stable crystal can still have unstable vibrations.", "The remaining notes are on the crystal's structure and ground state.", "The gap in r²SCAN is typically 20 to 30% too narrow, by our tests."], "values": {"bulk_modulus_GPa": 50.7, "shear_modulus_GPa": 23.9, "young_modulus_GPa": 61.9, "poisson_ratio": 0.3, "elastically_stable": true, "elastic_constants_GPa": {"C11": 105, "C12": 23.4, "C44": 16.4}, "density_g_per_cm3": 3.04, "hydrostatic_bulk_modulus_GPa": 50.7, "bulk_modulus_bounds_GPa": [50.7, 50.7], "shear_modulus_bounds_GPa": [21.5, 26.2], "universal_anisotropy_index": 1.1, "bulk_over_shear_modulus": 2.12, "young_moduli_along_x_y_z_GPa": [96.6, 96.6, 96.6], "linear_compressibilities_along_x_y_z_per_TPa": [6.58, 6.58, 6.58], "longitudinal_sound_speed_km_per_s": 5.21, "transverse_sound_speed_km_per_s": 2.8, "mean_sound_speed_km_per_s": 3.13, "debye_temperature_K": 452, "minimum_lattice_thermal_conductivity_W_per_m_K": 1.4}, "structure": {"cell": {"a": 8.571}, "sites": [["Na", "4a", 0, 0, 0], ["In", "4b", 0.5, 0.5, 0.5], ["N", "8c", 0.25, 0.25, 0.25], ["H", "32f", 0.1812, 0.1812, 0.1812], ["F", "24e", 0.2569, 0, 0]], "relaxed_in": "r²SCAN", "starting_structure": "a calculated one from the Materials Project"}, "ground_state": {"method": "r²SCAN", "program": "dft", "energy_above_hull_meV_per_atom": 7, "magnetic_order": "none"}, "run_times": {"this_property": ["r²SCAN relaxation in a fixed cell for the elastic constants, 2 runs (18 atoms, 5×5×5 k-mesh, 6 steps): 11 to 12 s each on 16 vCPUs (AMD EPYC).", "r²SCAN relaxation in a fixed cell for the elastic constants (18 atoms, 5×5×5 k-mesh, 1 step): 7 s on 4 vCPUs (AMD EPYC).", "Together these used 6.6 vCPU-minutes."]}}